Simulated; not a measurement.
{"formula": "AuInGeS3", "space_group": "Cmcm", "property": "Seebeck coefficient against doping and temperature", "of": {"carriers": "electrons"}, "method": {"name": "Boltzmann equation at a constant relaxation time, on r²SCAN's bands with spin–orbit coupling", "program": "The DFT code and BoltzTraP2 26.3.1", "known_error": "In our tests on 18 doped crystals with gaps under 1 eV in r²SCAN, it missed 76 measured coefficients by 24 μV/K in the median, and nine in ten by under 100. Our checks add no k-points between the lines that a note describes, so a value can occasionally be off by several times what they show, above all where many bands cross near an edge, as in a supercell."}, "notes": ["Each mass is that of one parabolic band with as many electrons and the same conductivity or Seebeck coefficient. Those are of the electrons alone, and count the undoped crystal's own among them.", "The values without an axis are for grains of all orientations side by side.", "While one sign of carrier conducts, the coefficient depends on how the relaxation time changes with energy, and not on its length. The second set of values has scattering in proportion to the density of states, which in doped crystals missed measurements by more, nearly always falling short, and sometimes had the wrong sign.", "Doping only moves the Fermi level in the static crystal's bands, which is crude at 10²¹ per cm³. Phonon drag and polarons are left out, and whether the crystal can be so doped or so heated isn't calculated."], "caution": "Some of these results are doubtful; see the notes after them.", "structure": {"cell": {"a": 3.762, "b": 13.667, "c": 10.082}, "sites": [["Au", "4c", 0, 0.3369, 0.25], ["In", "4a", 0, 0, 0], ["Ge", "4c", 0, 0.6808, 0.25], ["S", "4c", 0, 0.0597, 0.25], ["S", "8f", 0, 0.3684, 0.0223]], "relaxed_in": "r²SCAN", "starting_structure": "a calculated one from the Open Quantum Materials Database"}, "values": {"net_doping_per_cm3": [1e+18, 1e+19, 1e+20, 1e+21], "seebeck_coefficient_microvolt_per_K": {"300 K": [-361, -186, -85, -57], "600 K": [-500, -310, -156, -95], "900 K": [-530, -399, -228, -126]}, "seebeck_coefficient_with_scattering_by_density_of_states_microvolt_per_K": {"300 K": [-287, -107, -40, 37], "600 K": [-394, -205, -73, 25], "900 K": [-440, -277, -112, 3]}, "seebeck_coefficient_by_axis_microvolt_per_K": {"a": {"300 K": [-371, -195, -84, -41], "600 K": [-504, -313, -153, -73], "900 K": [-554, -392, -216, -102]}, "b": {"300 K": [-330, null, null, null], "600 K": [null, null, null, null], "900 K": [null, null, null, null]}, "c": {"300 K": [null, null, -95, null], "600 K": [-538, -345, -176, -129], "900 K": [-590, -442, -265, -158]}}, "conductivity_over_relaxation_time_1e18_per_ohm_m_s": {"300 K": [0.092, 0.87, 7.5, 53], "600 K": [0.08, 0.78, 7.2, 50], "900 K": [0.077, 0.68, 6.4, 46]}, "conductivity_over_relaxation_time_by_axis_1e18_per_ohm_m_s": {"a": {"300 K": [0.14, 1.3, 12, 80], "600 K": [0.13, 1.2, 12, 73], "900 K": [0.12, 1.1, 10, 64]}, "b": {"300 K": [0.093, null, null, null], "600 K": [null, null, null, null], "900 K": [null, null, null, null]}, "c": {"300 K": [null, null, 6.1, null], "600 K": [0.054, 0.55, 5.9, 57], "900 K": [0.062, 0.57, 5.8, 55]}}, "undoped_seebeck_coefficient_microvolt_per_K": {"600 K": null, "900 K": null}, "undoped_seebeck_coefficient_with_scattering_by_density_of_states_microvolt_per_K": {"600 K": null, "900 K": null}, "undoped_seebeck_coefficient_by_axis_microvolt_per_K": {"a": {"600 K": null, "900 K": null}, "b": {"600 K": null, "900 K": null}, "c": {"600 K": null, "900 K": null}}, "undoped_conductivity_over_relaxation_time_1e18_per_ohm_m_s": {"600 K": null, "900 K": null}, "undoped_conductivity_over_relaxation_time_by_axis_1e18_per_ohm_m_s": {"a": {"600 K": null, "900 K": null}, "b": {"600 K": null, "900 K": null}, "c": {"600 K": null, "900 K": null}}, "undoped_carriers_of_each_sign_per_cm3": {"600 K": 7800000000000000.0, "900 K": 2.8e+17}, "fermi_level_above_the_conduction_band_bottom_eV": {"300 K": [-0.04, 0.03, 0.16, 0.43], "600 K": [-0.15, -0.02, 0.14, 0.4], "900 K": [-0.29, -0.12, 0.09, 0.36]}, "conductivity_mass_in_electron_masses": {"300 K": [0.31, 0.32, 0.37, 0.53], "600 K": [0.35, 0.36, 0.39, 0.56], "900 K": [0.41, 0.41, 0.44, 0.61]}, "seebeck_mass_in_electron_masses": {"300 K": [0.36, 0.4, 0.65, 1.9], "600 K": [0.53, 0.55, 0.7, 1.7], "900 K": [0.73, 0.75, 0.87, 1.6]}, "highest_power_factor_over_relaxation_time_1e10_W_per_m_K2_s": {"300 K": 17, "600 K": 46, "900 K": 74}, "doping_at_that_power_factor_per_cm3": {"300 K": 1e+21, "600 K": 1e+21, "900 K": 1e+21}, "seebeck_coefficient_at_that_power_factor_microvolt_per_K": {"300 K": -57, "600 K": -95, "900 K": -126}, "with_a_coefficient_of_at_least_100_microvolt_per_K": {"highest_power_factor_over_relaxation_time_1e10_W_per_m_K2_s": {"300 K": 5.2, "600 K": null}, "doping_at_that_power_factor_per_cm3": {"300 K": 7e+19, "600 K": null}, "seebeck_coefficient_at_that_power_factor_microvolt_per_K": {"300 K": -100, "600 K": null}}, "gap_of_these_bands_eV": 0.87}, "ground_state": {"method": "r²SCAN", "program": "dft", "energy_above_hull_meV_per_atom": 81, "magnetic_order": "none"}, "notes_on_the_results": {"notes": ["The undoped crystal's own electrons and holes change the coefficient by 10 μV/K or more up to 10¹⁸ per cm³ at 900 K, and the second set's often at heavier doping and lower temperature too. Those values hang on the gap, and on giving electrons and holes the same relaxation time. r²SCAN usually makes a gap too narrow. HSE06 gives these bands a gap of 1.23 eV.", "The bands have a gap of 0.87 eV, against a gap of 0.91 eV without spin–orbit coupling.", "Within 0.3 eV of their bottom, the conduction bands have minima at Γ (one valley) and at Γ (one valley, 0.13 eV higher).", "The sums count the calculated bands' states within 1.2 eV of the band edges, with BoltzTraP2's limit on the Fermi function's argument (fd._FD_XMAX) set to 60. For the second set, our script finds the mean squared velocity at each energy in bins of 0.005 meV, on up to eight randomly shifted k-meshes.", "BoltzTraP2 interpolated the bands from 1,008 k-points that symmetry leaves distinct, and misses further points near the edges by about 1 meV. The crystal's lattice planes lie up to 10.1 Å apart, so each k-point near a band edge was put on a line of 16 across the zone, at right angles to those planes. As a check, the sums were repeated with lines of half as many, and with a Fourier series that is smoother from one line to the next, each time with other random shifts. That changes the given tables of Seebeck coefficients and conductivities by 5% or less, with a coefficient's size taken as at least 86 μV/K and at most 500. Any that it changes by over 5%, or doesn't give, is null, as is an axis's coefficient wherever its conductivity is. So is any mass or power factor that rests on one, or itself changes by over 10%, or whose best doping isn't settled.", "The undoped values hang on the gap, and the coefficient above all on the assumption that electrons and holes have the same relaxation time. At 600 K they hold only for a perfect crystal, since a real one's defects can outnumber so few carriers. At 300 K so few carriers cross the gap that they aren't given.", "The highest power factor is sought among the dopings of 10¹⁷ to 10²¹ per cm³ that give the coefficient the carriers' own sign, and leave the Fermi level within 0.5 eV of the gap. At 300, 600 and 900 K it is still rising at one of those limits. At 300 and 600 K its coefficient is under 100 μV/K in size, so the carriers' own conduction of heat would leave a poor thermoelectric.", "The remaining notes are on the crystal's structure and ground state.", "At its size, the gap in r²SCAN is typically 20 to 40% too narrow, by our tests, and can be under half the real one."]}, "run_times": {"this_property": ["r²SCAN+SOC single point with band energies, 4 runs (12 atoms, 96 k-points): from 17 s (bands at 18 k-points) to 62 s (bands at 90 k-points) on 16 vCPUs (Intel Xeon), summing to 2.6 min.", "r²SCAN+SOC single point with band energies, 4 runs (12 atoms, 96 k-points): from 50 s to 4.0 min (both of those: bands at 195 k-points) on 16 vCPUs (Intel Xeon), summing to 7.9 min.", "BoltzTraP2, band interpolation and Boltzmann transport, 3 runs (12 atoms, 8 bands): from 28 s (586 irreducible k-points) to 47 s (1,008 irreducible k-points) on 4 vCPUs (AMD EPYC), summing to 1.7 min.", "BoltzTraP2, band interpolation and search for valleys (12 atoms, 8 bands, 233 irreducible k-points): 6 s on 4 vCPUs (AMD EPYC).", "Together these used 2.9 vCPU-hours."]}}